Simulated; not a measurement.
{"material": "amorphous W₅₆N₃₉Pd₅", "nominal_atomic_percent": {"N": 39.0, "Pd": 5.0, "W": 56.0}, "how_its_cells_were_made": "The learned potential PET-MAD-S 1.6 cooled 6 melts of about 100 atoms (starting temperature 3900 to 4200 K) at 85 to 92 K/ps, with its pressure corrected to DFT's, to 45% of their starting temperature, and then to 300 K in a few ps. VASP, in r²SCAN at one k-point, without spin, then relaxed each glass's atoms and volume at 0 K. Springs keep nitrogen atoms from pairing while a cell is hot, so a real melt might lose that nitrogen as gas. So fast a quench leaves more disorder than a real glass has, and the composition may really crystallise or unmix.", "cells": 5, "density": {"method": "The volume that VASP's r²SCAN gave after the learned potential's quench.", "known_error": "Against 31 measured amorphous metals it was 3% high on average, and its root-mean-square error in a change was 9%.", "g_per_cm3": 14.5}, "resistivity": {"method": "Calculated by the Kubo–Greenwood formula, in r²SCAN without spin, by our plane-wave PAW DFT code, at 500 eV on a shifted 3×3×3 mesh. The formula's delta function is broadened to a half-width of 0.1 eV at 1/e of its height. The cells' conductivities are averaged over the axes and then over the cells. The structure is VASP's relaxed one, with no thermal motion, so the temperature enters only by the Fermi function. Spin–orbit coupling, localisation beyond the cell, and a real sample's impurities, voids and surfaces are left out.", "known_error": "It narrowly missed our bar on 93 measured amorphous metals with under 40% of Mn, Fe and Co. It was about 10% low on average, and the root-mean-square error of the logarithm was 26% (32% among films), against 53% for one constant. By a split made afterwards, the 71 that are based on transition metals give 21% against 28%, with 83% of clearly different pairs in the right order, where our bar is 85%. All ten that measure over 300 µΩ cm came out at 0.4 to 0.7 of that. Only one of the 93 held nitrogen, and none was a boride or phosphide of an early transition metal.", "numerical_tests": "In tests on other cells, a 4×4×4 mesh moved seven resistivities by −2 to +7%. In PBEsol, 200 atoms moved three glasses' by about 1%, and raised a better conductor's by 19%. Our own sum on VASP's matrix elements agreed within 3% in three cells, in r²SCAN and PBEsol.", "cautions": ["Some of these results are doubtful; see the notes after them."], "at_300_k_microohm_cm": 257.0, "its_standard_error_over_the_cells": 8.0, "by_cell_microohm_cm": {"1": 236.0, "2": 246.0, "3": 279.0, "4": 272.0, "5": 256.0}, "at_other_broadenings_microohm_cm": {"0.05 eV": 272.0, "0.2 eV": 249.0, "0.4 eV": 224.0}, "notes_on_the_results": {"cautions": ["In cells 2, 3, 4 and 5, the program found no broadening at which the conductivity is level at 300 K.", "The ten checked alloys that were calculated at over 200 µΩ cm came out at 0.5 to 1.4 of their measured values, and mostly too low."]}}, "thermal_conductivity": {"method": "The electrons' part is from the same Kubo–Greenwood sums, in r²SCAN without spin, by our plane-wave PAW DFT code. The vibrations' part is by the harmonic theory of Allen and Feldman, in r²SCAN without spin, by our plane-wave PAW DFT code. That relaxed the atoms of cells 1 and 2 again, and found the force constants by perturbation theory, at 500 eV and Γ with the levels smeared by 0.2 eV. They were interpolated to 4×4×4 wavevectors, and the theory's delta function was given a standard deviation of 0.62 to 0.64 meV. The structure is frozen at every temperature. Anharmonicity and the long free paths of sound waves are left out.", "known_error": "It failed our check on 17 totals from laboratories, with a root-mean-square error of the logarithm of 44%, against 42% for a guess from one resistivity for all. Without one paper's three Fe–Sn films, whose values are indirect, those are 27 and 39%. By a split made afterwards, the seven non-magnetic ones, all bulk glasses of Zr or Pd, give 9 and 15%, but are too few to judge by. The electrons' part has the resistivity's error. In five non-magnetic glasses the vibrations' part was 0.4 to 0.8 of what the measured total leaves after the Wiedemann–Franz law. Only room temperature was compared.", "cautions": ["Some of these results are doubtful; see the notes after them."], "total_at_300_k_w_per_m_k": 3.4, "electrons_part_at_300_k_w_per_m_k": 2.87, "their_lorenz_number_v2_per_k2": 2.46e-08, "vibrations_part_at_300_k_w_per_m_k": 0.52, "total_by_temperature_w_per_m_k": {"100 K": 1.35, "150 K": 1.89, "200 K": 2.41, "250 K": 2.91, "300 K": 3.4, "400 K": 4.39, "500 K": 5.42, "600 K": 6.49}, "notes_on_the_results": {"cautions": ["In cell 1, some interpolated modes away from Γ are imaginary, and are left out."]}}, "thermopower": {"method": "The same Kubo–Greenwood sums, in r²SCAN without spin, by our plane-wave PAW DFT code.", "known_error": "It isn't converged in the mesh or the broadening, and halving or doubling that flipped its sign in about a third of 270 alloys. In three papers' nine glasses, eight of them based on Ca or Ga, its sign was right, and its root-mean-square error was 4 µV/K, against 6 for guessing zero. It didn't follow their changes with composition.", "at_300_k_microvolt_per_k": -4.2, "its_standard_error_over_the_cells": 1.0, "at_other_broadenings_microvolt_per_k": {"0.05 eV": -11.1, "0.2 eV": -1.9}}, "density_of_states": {"method": "Our sums over the same levels, in r²SCAN without spin, by our plane-wave PAW DFT code, each broadened by exp(−x²/s²) with s = 0.15 eV, and counting both spins.", "known_error": "It wasn't checked against measurements. A measured Sommerfeld coefficient is larger than the bare one, by the electrons' coupling to vibrations and spins.", "at_the_fermi_level_per_ev_and_atom": 0.39, "bare_sommerfeld_coefficient_mj_per_k2_and_mole_of_atoms": 0.93, "by_depth_below_the_fermi_level_per_ev_and_atom": {"0.5 eV": 0.46, "1 eV": 0.53, "1.5 eV": 0.58, "2 eV": 0.6, "2.5 eV": 0.65, "3 eV": 0.65, "3.5 eV": 0.65, "4 eV": 0.63, "4.5 eV": 0.64, "5 eV": 0.64, "5.5 eV": 0.58, "6 eV": 0.58, "6.5 eV": 0.62, "7 eV": 0.62, "7.5 eV": 0.59, "8 eV": 0.48}}, "thermodynamics": {"method": "Our harmonic sums over the modes of cells 1 and 2, in r²SCAN without spin, by our plane-wave PAW DFT code, at constant volume and with no part for electrons or spins.", "known_error": "They weren't checked against measurements. They leave out anharmonicity, expansion, the glass transition and the configurational entropy.", "heat_capacity_j_per_g_k": {"100 K": 0.1, "150 K": 0.13, "200 K": 0.151, "250 K": 0.167, "300 K": 0.178, "400 K": 0.193, "500 K": 0.201, "600 K": 0.206}, "vibrational_entropy_at_300_k_j_per_k_and_mole_of_atoms": 26.2, "zero_point_energy_mev_per_atom": 55.5}, "notes_on_the_results": {"remarks": ["One melt gave no relaxation. The relaxation stalled."]}, "run_times": ["r²SCAN ground state and Kubo–Greenwood sums in our DFT code, 5 runs (98 to 102 atoms): 152 to 203 s each on 16 vCPUs (AMD EPYC).", "r²SCAN relaxation, perturbation theory and Allen–Feldman sums in our DFT code, 2 runs (98 to 102 atoms): 441 to 541 s each on 16 vCPUs (AMD EPYC)."]}